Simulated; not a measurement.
{"molecule": "Mg(NEtMe)(OH)", "what": "The cross section and rate for the ionisation of (ethylmethylamido)(hydroxo)magnesium by electrons, with its polarisability, in the gas", "formula": "C3H9MgNO", "ligands": {"NEtMe": "ethylmethylamido", "OH": "hydroxo"}, "about": "Each species is calculated as one molecule in vacuum, in its lowest form found. Molecules are chosen to fill series, and some have never been made.", "series": ["The ions of M(NEtMe)(OH), in the gas", "The ions of Mg(OH)X, in the gas", "The ions of Mg(NEtMe)X, in the gas", "The ions of Mg(NEtMe)₂₋ₙ(OH)ₙ, in the gas"], "method": {"structure": "The lowest form found of the neutral, a singlet, from starts that the learned potential OrbMol-v2 proposed. It was relaxed in ωB97X-D3(BJ), in PySCF.", "cross_section": "The binary-encounter-Bethe (BEB) model of Kim and Rudd (Phys. Rev. A 50, 3954), a formula with no fitted constant, on the binding and kinetic energies of Hartree–Fock orbitals from PySCF 2.15.1. Those are in def2-TZVP. The level with the largest share (100%) of the orbital that ωB97X-D3(BJ)'s ion lacks is moved to ωB97M-V's vertical ionisation energy, as is any that lies above that, and the others keep Hartree–Fock's energies, which are often too deep. The rates depend strongly on those levels, so they're rougher than the peak. It's the total over all the ions that a collision gives, but leaves out excitation followed by autoionisation. Orbitals of like energies are listed together. Atoms beyond Ne have that basis uncontracted, and SBKJC core potentials, after Huo and Kim (Chem. Phys. Lett. 319, 576). Ionisation from those cores is left out.", "on_G₀W₀'s_levels": "The same sum, on ωB97X-D3(BJ)'s orbitals in that basis, with their binding energies from PySCF's G₀W₀ (density-fitted, by analytic continuation), and with no level moved. Each estimates a band of the photoelectron spectrum, without spin–orbit coupling, though beyond about 20 eV a real band often breaks up into satellites. Levels that DFT puts deeper than 40 eV only keep DFT's energies, and are marked so. A level's make-up is Löwdin's, in the free atoms' orbitals.", "dipole_and_polarisability": "ωB97M-V without its VV10 term, in PySCF, with all electrons in x2c-TZVPPall and diffuse functions. The polarisability is the electronic part alone, from the dipole in small static fields."}, "checks_against_measurements": ["On 13 measured peak cross sections of main-group molecules (etchants, CO2 and halides of Si, Ga, Ge and Sn), BEB on Hartree–Fock's levels is off by a mean of 1.54 Å² (20.6%), and it misses the limits that were set beforehand (20% in values, 50% in their differences, and 85% of those with the right sign). Its mean signed error is -9.8%, and its largest is 3.71 Å². Its differences between related molecules are 38% off, and 10 of the 11 that are clearly not zero have the right sign. On those 13, BEB on G₀W₀'s levels is off by 22.7%, and misses the limits too. On 7 more (alcohols, oxides of nitrogen and C2H2), which are too few to judge, the two are off by 12.5% and 20.6%, or 16.1% and 19.5% with a rough value for SiMe4.", "The rates, and the cross sections away from the peak, aren't checked.", "On 240 measured photoelectron bands up to 20 eV, of 50 small closed-shell molecules with no metal (matched in order), G₀W₀ is off by a mean of 0.24 eV (1.6%) and at most 1.0 eV, which passes the limit of 3% that was set beforehand. On 58 measured first bands of closed shells, many with heavy atoms, G₀W₀ is off by a mean of 0.15 eV (1.3%) and at most 0.5 eV, which passes the limit of 3% that was set beforehand. Radicals' aren't checked.", "On 16 measured polarisabilities (of hydrides, halides, three metallocenes and OsO4), ωB97M-V is off by a mean of 0.31 Å³ (3.6%), which passes the limit of 6% that was set beforehand, as do its trends. It had no case like this one, so this counts as unchecked."], "vertical_ionisation_energy_eV": {"ωB97M-V": 7.46, "PBE0-D3(BJ)": 7.32, "r²SCAN-D4": 7.25, "B2GP-PLYP-D3(BJ)": 7.46, "CCSD(T)": 7.55}, "Hartree–Fock_orbitals_[binding_eV,kinetic_eV,electrons]": [[8.5, 38.6, 2, "moved to the ionisation energy"], [11.6, 38.3, 2], [12.0, 55.5, 4], [13.1, 38.4, 2], [13.4, 28.4, 2], [14.4, 31.0, 2], [15.2, 26.4, 2], [15.9, 29.2, 2], [16.7, 31.5, 2], [17.1, 24.1, 2], [17.1, 48.6, 2], [21.4, 36.2, 2], [23.8, 37.4, 2], [27.4, 36.9, 2], [31.4, 44.7, 2], [33.6, 72.7, 2], [305.7, 436.0, 6], [421.5, 601.9, 2], [557.3, 794.4, 2]], "BEB_cross_section_Å²": {"8 eV": 0.124, "10 eV": 0.603, "12 eV": 1.06, "15 eV": 2.45, "20 eV": 5.57, "30 eV": 10.2, "50 eV": 14.1, "70 eV": 15.0, "100 eV": 14.6, "200 eV": 11.6, "500 eV": 6.84, "1000 eV": 4.15}, "its_peak": {"eV": 74, "Å²": 15.0}, "BEB_rate_coefficient_for_Maxwellian_electrons_m³_per_s": {"kT = 2 eV": {"value": 7e-16, "with_the_methods'_highest_and_lowest_ionisation_energies": [6.7e-16, 8e-16]}, "kT = 3 eV": {"value": 4.1e-15, "with_the_methods'_highest_and_lowest_ionisation_energies": [4e-15, 4.4e-15]}, "kT = 5 eV": {"value": 2.2e-14, "with_the_methods'_highest_and_lowest_ionisation_energies": [2.2e-14, 2.3e-14]}, "kT = 10 eV": {"value": 1.1e-13, "with_the_methods'_highest_and_lowest_ionisation_energies": [1.1e-13, 1.1e-13]}}, "on_G₀W₀'s_levels": {"G₀W₀_levels_[binding_eV,kinetic_eV,electrons,make-up]": [[7.7, 39.3, 2, "76% N 2p"], [10.7, 55.9, 4, "98% O 2p"], [10.8, 39.5, 2, "52% N 2p"], [12.3, 39.1, 2, "62% C 2p"], [12.8, 29.1, 2, "53% C 2p, 45% H 1s"], [13.6, 31.9, 2, "53% C 2p, 35% H 1s"], [14.3, 26.9, 2, "55% C 2p, 33% H 1s"], [14.9, 30.2, 2, "56% C 2p, 20% H 1s"], [15.7, 33.4, 2, "49% C 2p, 20% H 1s"], [15.8, 48.2, 2, "63% O 2p"], [16.0, 24.4, 2, "61% C 2p, 28% H 1s"], [19.2, 37.1, 2, "32% C 2p, 28% H 1s"], [21.2, 38.5, 2, "41% C 2s, 33% H 1s"], [24.1, 38.0, 2, "50% C 2s, 27% H 1s"], [26.8, 45.2, 2, "37% N 2s, 34% C 2s"], [29.1, 73.3, 2, "78% O 2s"], [279.8, 435.5, 6, "99% C 1s", "DFT's"], [390.5, 601.4, 2, "100% N 1s", "DFT's"], [521.0, 793.9, 2, "100% O 1s", "DFT's"]], "BEB_cross_section_Å²": {"8 eV": 0.0634, "10 eV": 0.505, "12 eV": 1.22, "15 eV": 2.97, "20 eV": 6.59, "30 eV": 11.7, "50 eV": 15.8, "70 eV": 16.6, "100 eV": 16.1, "200 eV": 12.7, "500 eV": 7.44, "1000 eV": 4.5}, "its_peak": {"eV": 72, "Å²": 16.6}, "BEB_rate_coefficient_for_Maxwellian_electrons_m³_per_s": {"kT = 2 eV": 7.2e-16, "kT = 3 eV": 4.5e-15, "kT = 5 eV": 2.5e-14, "kT = 10 eV": 1.2e-13}, "agreement": "Its first level, at 7.69 eV, is 3% above ωB97M-V's vertical ionisation energy. Its peak is 11% above that on Hartree–Fock's levels, and its rate at kT = 3 eV is 11% above theirs."}, "in_ωB97M-V": {"dipole_moment_D": 0.69, "mean_polarisability_Å³": 11.1}, "atoms_in_ωB97X-D3(BJ)_Å": "Mg 0.000 0.000 0.000; C -1.041 -2.507 0.072; C -1.065 -2.160 -1.416; N -0.528 -0.833 -1.622; C -0.523 -0.443 -3.010; H -0.006 -2.494 0.468; H -1.658 -1.796 0.658; H -1.440 -3.509 0.286; H -2.111 -2.243 -1.786; H -0.485 -2.929 -1.972; H -0.110 0.572 -3.133; H -1.542 -0.435 -3.454; H 0.091 -1.122 -3.640; O 0.512 0.840 1.469; H 0.810 1.327 2.226", "run_times": ["ωB97X-D3(BJ) relaxations of a neutral species, with its vibrations, and its single points in four functionals and with spin–orbit coupling, and its ions at that structure, its Hartree–Fock orbitals and its dipole in small fields, in PySCF (15 atoms): 444 s on 8 vCPUs (Intel Xeon).", "ωB97X-D3(BJ) single points of a neutral and its cation, with the neutral's Hartree–Fock orbitals and G0W0 levels, in PySCF (15 atoms): 52 s on 4 vCPUs (Intel Xeon)."]}